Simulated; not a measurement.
{"formula": "Fe2Pd5Au2", "space_group": "C2/m", "property": "magnetocrystalline anisotropy and orbital moments", "method": {"name": "r²SCAN with spin–orbit coupling, in the projected form, by second variation, summed by tetrahedra", "program": "dft", "known_error": "On 20 ferromagnetic metals in our tests, given their measured structures and orders, it had the measured easy direction for 16 and the anisotropy constant within a factor of two for 10, but another order can reverse its sign. r²SCAN has no unique form for spins that can tilt. On 60 random magnets with small cells, in the DFT code but with smearing, older PAW data and coarser k-meshes, the spin–orbit part in its multicollinear form, which we trust less, differed from the projected form's by a median of 21%, and had the other sign for 6. In the projected form, second variation came within 10% of self-consistent runs for 56 of the 58 of those that had both."}, "notes": ["The anisotropy is for 0 K, and includes the dipolar energy. We haven't tested the orbital moments against measurements.", "An element's sites are numbered as they come in the structure.", "The remaining notes are on the crystal's structure and ground state.", "r²SCAN puts the magnetic metals Cr, Fe and Co too low in energy beside many of their compounds, so one that has been made can seem unstable, most of all where that element is among its competing phases.", "r²SCAN can give a metal moments that are too large, or that the real one lacks, and can choose the wrong order."], "caution": "Some of these results are doubtful; see the notes after them.", "values": {"anisotropy_constant_MJ_per_m3": 0.047, "anisotropy_energy_meV_per_magnetic_atom": 0.02, "easy_axis": "b", "hard_axis": "[0.35 0 1]", "direction_is_clear_of_the_k_point_error": false, "spin_magnetisation_T": 0.7, "orbital_moments_μB": {"spins along b": {"Fe": 0.053, "Pd1": 0.023, "Pd2": 0.02, "Pd3": 0.032, "Au": 0.025}, "spins along [1 0 −0.87]": {"Fe": 0.054, "Pd1": 0.018, "Pd2": 0.022, "Pd3": 0.035, "Au": 0.033}}}, "structure": {"cell": {"a": 11.939, "b": 3.82, "c": 6.249, "beta": 108.32}, "sites": [["Fe", "4i", 0.1242, 0, 0.6831], ["Pd", "2a", 0, 0, 0], ["Pd", "4i", 0.2255, 0, 0.3343], ["Pd", "4i", 0.3344, 0, 0.0063], ["Au", "4i", 0.4461, 0, 0.6617]], "relaxed_in": "r²SCAN", "starting_structure": "a calculated one from the Alexandria database"}, "ground_state": {"method": "r²SCAN", "program": "dft", "energy_above_hull_meV_per_atom": 44, "magnetic_order": "ferromagnetic"}, "notes_on_the_results": {"notes": ["Spin–orbit coupling is added to the collinear state by second variation. In r²SCAN the spin moments within atomic spheres are Fe 3.50, Pd1 0.21, Pd2 0.22, Pd3 0.31, Au 0.06 μB. The magnetic atoms are taken to be those of Fe.", "The easiest direction comes out as b. Spins along [1 0 −0.87] cost 0.020 meV per magnetic atom more, and along [0.35 0 1], the hardest, 0.418. The barrier between the first two is K = 0.047 MJ/m³, to within about 0.031 from the k-points and how they are summed. K is too near its error, so which direction is easier isn't settled.", "In meV per magnetic atom, the energy along [1 0 −0.87] less that along b is made of +0.0310 from spin–orbit coupling in second variation with smearing, −0.0259 from removing the smearing and +0.0149 from the dipolar fields between the atoms (without a sample's shape). Half the change in each element's spin–orbit energy is Fe −0.0630, Pd +0.0483, Au +0.0090. That splits what two elements cause together equally between them, and would add up to the first part if second order were exact. Here the shares add up to −0.0058, which is far from it, so they are at best a rough guide to which element causes the anisotropy.", "Orbital moments are means over a site's atoms, projected on orthogonalised (Löwdin) atomic orbitals, in second variation, and positive where parallel to the atom's spin.", "The anisotropy field 2|K|/M would be 0.171 T and the hardness 0.35, but no field, magnetic hardness or energy product is given as a value, since K's sign isn't settled.", "The elements' parts nearly cancel, so second variation may be far off a self-consistent result.", "The dipolar part is summed over the spin density of the run without spin–orbit coupling. It leaves out each atom's field on itself, taking an atom to be all the points that lie nearest to it. With touching spheres as the atoms, it would be +0.0150 meV per magnetic atom, in place of +0.0149.", "In its projected form, r²SCAN sees the spin density only along the direction that is being tested, so a tilt of the spins away from that direction has no exchange field.", "The finest k-mesh has 7,776 points. The directions' energies are summed on it by tetrahedra, which have no smearing but converge more slowly with the k-mesh. The density, the spin and orbital moments and the elements' shares have a Gaussian smearing of 0.1 eV. The PAW data and the cutoff, of 561 eV, are the defaults of the DFT code."]}, "run_times": {"this_property": ["r²SCAN single point (9 atoms, 288 k-points, spin-polarised): 17 s on 8 vCPUs (Intel Xeon).", "NumPy and SciPy, dipolar sum over the spin density: 3 s on 8 vCPUs (Intel Xeon).", "r²SCAN single point with force-theorem magnetic anisotropy, continued from the converged state, 2 runs (9 atoms, 288 k-points, spin-polarised): 2.8 min (2,304-point k-mesh for the non-self-consistent bands) and 6.6 min (7,776-point k-mesh for the non-self-consistent bands) on 8 vCPUs (Intel Xeon).", "Together these used 78 vCPU-minutes."]}}